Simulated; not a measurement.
{"formula": "CaZnCoF6", "space_group": "P-31c", "property": "effective masses", "method": {"name": "r²SCAN+U without spin–orbit coupling or phonons, as the bare bands' conductivity masses, averaged over each edge's carriers at 300 K", "program": "The DFT code and BoltzTraP2 26.3.1"}, "notes": ["A carrier's mass is the harmonic mean over directions.", "The distance to the next band is the least at one k-point, among the states within 0.1 eV of the edge.", "A density-of-states mass is that of one band with both spins which would hold as many carriers.", "The moments are held in their order, which a real crystal may have lost at 300 K. Another order, even of nearly the same energy, can halve or double a heavy mass.", "Values are capped at 50 mₑ. A heavier mass is only rough, and the interpolation's noise can make it far too light.", "These masses can depend strongly on the U, and with the same U two codes differed by a quarter in one of our tests. Real carriers in such a crystal may hop as small polarons, which are left out.", "The remaining notes are on the crystal's structure and ground state.", "In our tests on five chlorides and bromides, the gap in r²SCAN with a U was up to 1.5 eV too narrow. We have tested no fluoride, whose gap may be several eV too narrow.", "r²SCAN+U can choose the wrong magnetic order, or give one to a crystal that really has none."], "caution": "Some of these results are doubtful; see the notes after them.", "structure": {"cell": {"a": 5.285, "c": 9.688}, "sites": [["Ca", "2b", 0, 0, 0], ["Zn", "2c", "1/3", "2/3", 0.25], ["Co", "2d", "2/3", "1/3", 0.25], ["F", "12i", -0.0019, 0.3484, 0.6376]], "relaxed_in": "r²SCAN+U (U = 2.3 eV on Co)", "starting_structure": "a calculated one from the Alexandria database"}, "values": {"electron_mass_mₑ": "over 50", "electron_masses_by_direction_mₑ": {"in the ab plane": 44, "along c": "over 50"}, "electron_density_of_states_mass_mₑ": 12, "effective_density_of_conduction_states_at_300_K_per_cm3": 1e+21, "conduction_bottom_at": "Γ", "distance_to_the_next_conduction_band_of_its_spin_eV": 0.0, "distance_to_the_conduction_bottom_of_the_other_spin_eV": 0.3, "hole_mass_mₑ": "over 50", "hole_masses_by_direction_mₑ": {"in the ab plane": "over 50", "along c": "over 50"}, "hole_density_of_states_mass_mₑ": 28, "effective_density_of_valence_states_at_300_K_per_cm3": 3.7e+21, "valence_top_at": "M", "distance_to_the_next_valence_band_of_its_spin_eV": 0.0, "distance_to_the_valence_top_of_the_other_spin_eV": 0.82}, "ground_state": {"method": "r²SCAN+U", "program": "dft", "energy_above_hull_meV_per_atom": 22, "magnetic_order": "ferromagnetic", "kind_of_order_is_decided_in_this_method": false}, "notes_on_the_results": {"notes": ["Electrons, whose edge lies at Γ: 44.5 mₑ in the ab plane and 440 along c, with a harmonic mean of 64. Their density-of-states mass, that of one band with both spins which would hold as many carriers as all their valleys do, is 11.8 mₑ. At the edge's own wavevector, the next band of its spin lies 0.02 eV higher. Among the states within 0.1 eV of the edge, that vertical distance falls to zero. The other spin's edge lies about 0.30 eV higher.", "Holes, whose edge lies at M: 100 mₑ in the ab plane and 120 along c, with a harmonic mean of 110. Their density-of-states mass, that of one band with both spins which would hold as many carriers as all their valleys do, is 27.9 mₑ. At the edge's own wavevector, the next band of its spin lies 0.03 eV lower. Among the states within 0.1 eV of the edge, that vertical distance falls to zero. The other spin's edge lies about 0.82 eV lower.", "The interpolation failed our checks on a uniform k-mesh of 320 points, so these masses are from one of 726, with any finer points near the band edges.", "The remaining notes are on the crystal's structure and ground state.", "The magnetic order is undecided, since the lowest states are too close to rank with confidence."], "on_the_method": {"known_error": "We have no test on magnets or on bands as narrow as its electrons' and holes', whose masses depend strongly on the functional and the U, and whose real carriers often hop as small polarons."}}, "run_times": {"this_property": ["r²SCAN+U single point with band energies, 8 runs (18 atoms, 196 k-points, spin-polarised): from 13 s (bands at 69 k-points) to 61 s (bands at 320 k-points) on 16 vCPUs (AMD EPYC), summing to 4.8 min.", "BoltzTraP2, band interpolation and Boltzmann transport, 2 runs (18 atoms, 7 bands): 4 s (46 irreducible k-points) and 4 s (113 irreducible k-points) on 4 vCPUs (AMD EPYC).", "Together these used 77 vCPU-minutes."]}}